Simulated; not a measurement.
{"material": "amorphous SiO₂/largely crystalline HfO₂ with an oxide layer of 50% Li and 50% Sn, at 3.6×10¹⁴ cations/cm²", "family": "thinner and thicker dipole layers between amorphous silica and largely crystalline hafnia", "design": {"dopant": "Sn", "codopant": "Li", "share": 50, "cations": 4}, "added_cations_1e14_per_cm2": {"Li": 1.81, "Sn": 1.81}, "method": "Learned potentials made this structure. NEP89 quenched the two films, and PET-MAD relaxed them, and then, with every mass set to 25 u, melted the middle of the stack at 5000 K, held it at 3200 K for 4.5 ps, cooled it to 1400 K in 9 ps and then to 100 K, and relaxed it. r²SCAN at 500 eV (PAW, Γ point, dipole correction) then relaxed it for up to 12 steps, towards 0.12 eV/Å. Atoms tagged 0 stayed where the potentials put them, and those tagged 2 moved as one body. The undoped stacks' and crystalline oxides' values were calculated beforehand in the DFT code, with the same PAW files. A threshold shift is the vacuum step of a blank, which is the same stack with a layer of HfO₂, less this stack's. The blank's layer has as many cations as this one. What HSE06 adds to the blank is taken from a blank with eight. No cell was tested for whether bonds still join the silica to the hafnia.", "check_against_measurements": "At this dose the method failed its check. With La, Al and Y, mean shifts from the blank were 0.165 V off, where predicting no shift gives 0.166, though the three came out in the measured order. From the stack with no layer, which wasn't the check's zero, they were 0.05 V off. The measured values were interpolated or scaled from other doses, and the other elements and quantities are unchecked at this one. No measured shift was compared for Li. No measured shift was compared for Sn.", "limits": "There is no silicon channel, gate metal or fixed charge, and the layer was put at the interface by hand. The potentials have no explicit long-range electrostatics. PET-MAD's energies favour large dipoles more than r²SCAN's do, so it probably exaggerates differences between layers. The slab's free faces can set its gap. The melt's height is fixed by an assumed volume for each oxide, which the added thickness mostly repeats.", "note": "This is one small glass. Its step scatters from glass to glass by 0.6 to 1.2 V, depending on the layer, so only the mean of many is a prediction. A state's shares are as the DFT code divides it among the atoms, and another division would give other shares.", "zero_of_the_shifts": "The blank only adds HfO₂ to HfO₂, which should shift nothing, yet its vacuum step lies 0.21 ± 0.05 V from that of the stack with no layer, for an unknown cause. So the zero of these shifts is unsure by about that much, and those from the blank were mostly more negative than the measured ones.", "threshold_shift_of_all_cells_V": {"mean": -0.306, "standard_error": 0.077, "cells": 124, "mean_from_the_stack_with_no_layer": -0.094}, "r2SCAN": {"vacuum_step_hafnia_less_silica_eV": -1.437, "slab_gap_eV": 3.122, "highest_filled_state_shares": {"Si": 0.06, "O": 0.93, "Hf": 0.01, "Li": 0.01, "Sn": 0.0}, "lowest_empty_state_shares": {"Si": 0.06, "O": 0.56, "Hf": 0.03, "Li": 0.0, "Sn": 0.34}, "threshold_shift_V": -0.778, "largest_force_left_eV_per_angstrom": 0.101, "dopants": {"Li": {"effective_coordination_number": 2.61, "oxygen_bond_angstrom": 2.003, "share_of_its_oxygens_on_Si": 1.0, "share_of_its_oxygens_on_Hf": 0.4}, "Sn": {"effective_coordination_number": 4.66, "oxygen_bond_angstrom": 1.999, "share_of_its_oxygens_on_Si": 0.67, "share_of_its_oxygens_on_Hf": 0.33}}, "Si_O_Si_bridges": 36, "oxygens_on_one_Si": 24, "O_O_bonds": 0}, "structure_from_the_learned_potentials": {"cell_angstrom": [10.5, 10.5, 28.0], "elements": "Si O Si Si Si O O Si O O Si O O O O O Si O Si O O O O Si O Si Si O O O O Si O O O Si Si Si O O O Si Si Si Si O Si O O O O O O Si O O Si O O O O O O O O O Si O O Si O O Hf Hf O O O O Hf O Hf O O O O O O O Hf O O O O Hf Hf O O O Hf Hf O O Hf Hf O O O Hf O O O O O O O Hf Hf O Hf O O O O O O O O Hf O Hf O Hf Hf O O Hf O Hf O Hf O Hf Hf O O O Li Sn Li O O O Sn", "tags": "000101000001100001110101011000110100001110110110101011000011010011101011212221211122111211212222122122212211221122212211112211121211211221221111111111111", "positions_angstrom": [[4.517, 4.554, 6.399], [3.075, 4.313, 7.093], [4.161, 9.939, 6.416], [7.68, 7.694, 15.438], [8.043, 7.101, 6.482], [4.332, 1.081, 10.351], [4.951, 3.144, 5.743], [3.866, 0.668, 8.897], [1.1, 3.578, 8.759], [8.564, 9.489, 8.848], [5.426, 1.963, 6.76], [0.375, 3.179, 13.014], [9.803, 3.646, 10.68], [9.339, 2.092, 8.488], [1.422, 2.11, 6.652], [8.844, 5.83, 5.886], [1.598, 0.598, 7.233], [6.789, 8.835, 16.302], [3.193, 6.109, 11.359], [6.996, 8.182, 10.919], [9.036, 8.365, 6.544], [5.78, 3.801, 13.629], [6.899, 2.22, 7.325], [3.592, 6.561, 15.718], [2.257, 0.732, 8.711], [6.138, 6.824, 11.212], [8.397, 9.064, 10.428], [7.51, 6.721, 7.98], [4.508, 1.939, 8.114], [8.569, 0.456, 6.591], [0.489, 8.757, 13.849], [0.674, 2.845, 14.566], [5.689, 4.797, 7.506], [3.503, 1.994, 12.785], [2.621, 10.382, 6.197], [6.006, 6.187, 8.278], [9.541, 4.578, 6.601], [8.461, 1.982, 7.106], [4.58, 7.165, 11.74], [5.896, 6.012, 9.843], [9.679, 8.189, 10.872], [9.264, 9.726, 7.381], [4.164, 0.784, 11.945], [6.088, 5.334, 16.121], [1.624, 3.633, 7.206], [10.157, 5.655, 12.454], [9.777, 4.099, 12.244], [5.227, 0.574, 5.945], [8.551, 2.183, 16.807], [0.638, 4.596, 6.342], [2.54, 5.945, 16.811], [5.017, 7.252, 7.558], [8.117, 10.345, 11.354], [7.756, 3.382, 17.506], [9.304, 4.631, 8.235], [4.519, 5.859, 5.408], [5.155, 7.275, 5.931], [0.322, 10.137, 7.425], [8.099, 8.306, 14.007], [7.828, 0.61, 14.25], [6.736, 7.377, 5.547], [2.112, 7.311, 11.828], [4.384, 8.617, 5.51], [4.37, 9.854, 8.056], [8.842, 7.205, 16.482], [6.822, 5.809, 12.224], [6.76, 4.147, 12.376], [8.979, 3.137, 6.084], [4.354, 7.832, 16.382], [10.008, 3.449, 9.12], [3.294, 5.479, 9.954], [6.232, 3.433, 11.057], [3.812, 2.759, 21.071], [1.854, 7.347, 18.253], [9.056, 1.348, 20.586], [3.814, 1.387, 22.546], [2.065, 3.877, 20.769], [4.847, 9.847, 18.038], [0.314, 2.763, 21.067], [6.975, 2.777, 18.819], [5.674, 1.161, 18.446], [2.955, 6.966, 14.328], [5.561, 1.349, 20.585], [3.81, 6.647, 22.517], [0.582, 1.293, 14.91], [10.478, 8.108, 18.943], [7.51, 0.172, 18.357], [2.067, 9.134, 20.757], [5.61, 7.922, 18.17], [8.296, 3.761, 12.785], [7.313, 4.208, 22.59], [0.448, 5.806, 18.123], [3.809, 4.205, 22.592], [0.316, 8.017, 21.038], [5.561, 5.355, 22.155], [9.061, 3.874, 20.775], [1.214, 2.979, 18.096], [3.819, 9.443, 22.576], [9.066, 0.093, 22.163], [1.011, 9.886, 15.419], [5.561, 3.875, 20.78], [0.315, 4.207, 22.584], [7.316, 8.014, 21.042], [3.833, 3.658, 13.765], [0.312, 6.647, 22.509], [5.558, 6.602, 20.563], [3.934, 2.188, 18.885], [9.016, 6.52, 18.32], [5.57, 9.132, 20.76], [2.065, 6.607, 20.559], [2.894, 9.761, 14.616], [5.71, 0.658, 12.354], [7.31, 1.389, 22.547], [0.317, 9.445, 22.576], [0.315, 1.388, 22.537], [9.356, 9.925, 18.655], [3.817, 8.015, 21.039], [7.31, 6.647, 22.518], [7.06, 9.84, 13.069], [3.732, 7.701, 18.961], [4.544, 5.218, 15.491], [6.001, 6.079, 17.552], [9.057, 6.604, 20.56], [7.319, 9.444, 22.581], [8.623, 4.636, 17.993], [1.559, 8.54, 16.811], [10.288, 3.864, 15.501], [2.064, 5.355, 22.148], [6.841, 6.328, 15.107], [7.31, 2.761, 21.073], [0.477, 0.383, 18.842], [7.838, 0.466, 16.177], [9.062, 5.355, 22.15], [2.76, 0.458, 16.714], [7.542, 7.953, 18.934], [5.568, 0.093, 22.164], [2.069, 1.351, 20.584], [1.082, 4.41, 16.84], [9.065, 9.132, 20.758], [2.068, 0.093, 22.162], [6.664, 3.869, 16.381], [2.162, 1.306, 18.375], [4.462, 9.925, 15.942], [5.762, 1.008, 16.341], [5.288, 9.121, 14.018], [9.571, 9.958, 16.63], [4.722, 4.088, 9.978], [0.164, 7.514, 12.417], [6.721, 1.63, 11.004], [3.241, 4.969, 12.522], [2.18, 3.476, 15.085], [3.289, 9.931, 11.88], [3.519, 8.492, 13.165]]}, "structure_after_r2SCAN": {"cell_angstrom": [10.5, 10.5, 28.0], "elements": "Si O Si Si Si O O Si O O Si O O O O O Si O Si O O O O Si O Si Si O O O O Si O O O Si Si Si O O O Si Si Si Si O Si O O O O O O Si O O Si O O O O O O O O O Si O O Si O O Hf Hf O O O O Hf O Hf O O O O O O O Hf O O O O Hf Hf O O O Hf Hf O O Hf Hf O O O Hf O O O O O O O Hf Hf O Hf O O O O O O O O Hf O Hf O Hf Hf O O Hf O Hf O Hf O Hf Hf O O O Li Sn Li O O O Sn", "tags": "000101000001100001110101011000110100001110110110101011000011010011101011212221211122111211212222122122212211221122212211112211121211211221221111111111111", "positions_angstrom": [[4.517, 4.554, 6.399], [3.075, 4.313, 7.093], [4.161, 9.939, 6.416], [7.794, 7.359, 15.479], [8.043, 7.101, 6.482], [4.307, 1.014, 10.369], [4.951, 3.144, 5.743], [3.866, 0.668, 8.897], [1.1, 3.578, 8.759], [8.564, 9.489, 8.848], [5.426, 1.963, 6.76], [0.479, 2.948, 12.978], [9.838, 3.595, 10.688], [9.339, 2.092, 8.488], [1.422, 2.11, 6.652], [8.844, 5.83, 5.886], [1.598, 0.598, 7.233], [6.903, 8.475, 16.367], [3.332, 5.904, 11.324], [7.13, 8.049, 10.969], [9.036, 8.365, 6.544], [5.895, 3.633, 13.596], [6.899, 2.22, 7.325], [3.71, 6.273, 15.695], [2.257, 0.732, 8.711], [6.28, 6.67, 11.226], [8.523, 8.946, 10.417], [7.51, 6.721, 7.98], [4.508, 1.939, 8.114], [8.569, 0.456, 6.591], [0.561, 8.496, 13.847], [0.785, 2.559, 14.522], [5.689, 4.797, 7.506], [3.697, 1.735, 12.875], [2.621, 10.382, 6.197], [6.006, 6.187, 8.278], [9.541, 4.578, 6.601], [8.461, 1.982, 7.106], [4.719, 6.955, 11.773], [6.014, 5.922, 9.835], [9.81, 8.016, 10.778], [9.264, 9.726, 7.381], [4.302, 0.567, 11.932], [6.189, 4.997, 16.133], [1.624, 3.633, 7.206], [10.301, 5.475, 12.543], [9.887, 3.933, 12.277], [5.227, 0.574, 5.945], [8.644, 1.831, 16.839], [0.638, 4.596, 6.342], [2.622, 5.663, 16.749], [5.017, 7.252, 7.558], [8.329, 10.172, 11.428], [7.851, 3.035, 17.535], [9.304, 4.631, 8.235], [4.519, 5.859, 5.408], [5.155, 7.275, 5.931], [0.322, 10.137, 7.425], [8.175, 8.032, 14.06], [7.917, 0.346, 14.294], [6.736, 7.377, 5.547], [2.241, 7.098, 11.801], [4.384, 8.617, 5.51], [4.37, 9.854, 8.056], [8.964, 6.862, 16.51], [6.987, 5.637, 12.199], [6.904, 3.978, 12.372], [8.979, 3.137, 6.084], [4.462, 7.528, 16.388], [10.008, 3.449, 9.12], [3.476, 5.328, 9.9], [6.425, 3.259, 11.035], [3.952, 2.325, 21.114], [1.98, 7.02, 18.246], [9.195, 0.914, 20.628], [3.954, 0.953, 22.588], [2.204, 3.443, 20.811], [4.932, 9.499, 18.074], [0.453, 2.329, 21.109], [7.095, 2.41, 18.851], [5.799, 0.788, 18.497], [3.128, 6.684, 14.283], [5.7, 0.915, 20.628], [3.949, 6.213, 22.559], [0.722, 0.997, 14.845], [10.616, 7.76, 18.974], [7.632, -0.207, 18.404], [2.207, 8.7, 20.8], [5.739, 7.585, 18.197], [8.42, 3.584, 12.84], [7.452, 3.774, 22.632], [0.578, 5.471, 18.122], [3.948, 3.771, 22.634], [0.455, 7.583, 21.08], [5.7, 4.921, 22.197], [9.2, 3.44, 20.817], [1.431, 2.671, 18.035], [3.958, 9.009, 22.618], [9.205, -0.341, 22.205], [1.101, 9.601, 15.432], [5.7, 3.441, 20.822], [0.454, 3.774, 22.626], [7.455, 7.58, 21.084], [3.952, 3.464, 13.741], [0.451, 6.213, 22.552], [5.698, 6.168, 20.606], [4.068, 1.815, 18.951], [9.153, 6.166, 18.349], [5.709, 8.698, 20.802], [2.204, 6.173, 20.601], [2.983, 9.443, 14.638], [5.868, 0.366, 12.233], [7.449, 0.955, 22.589], [0.456, 9.011, 22.618], [0.454, 0.954, 22.579], [9.496, 9.59, 18.718], [3.956, 7.581, 21.081], [7.449, 6.214, 22.56], [7.193, 9.587, 13.085], [3.859, 7.32, 18.985], [4.644, 4.908, 15.495], [6.079, 5.748, 17.556], [9.196, 6.17, 20.602], [7.459, 9.01, 22.623], [8.717, 4.293, 18.016], [1.688, 8.261, 16.845], [10.383, 3.521, 15.495], [2.204, 4.921, 22.19], [6.967, 5.986, 15.13], [7.449, 2.327, 21.115], [0.584, 0.108, 18.87], [7.949, 0.108, 16.216], [9.202, 4.921, 22.192], [2.859, 0.173, 16.716], [7.67, 7.56, 18.977], [5.707, -0.341, 22.206], [2.208, 0.917, 20.626], [1.198, 4.104, 16.798], [9.204, 8.698, 20.8], [2.207, -0.341, 22.204], [6.748, 3.528, 16.421], [2.299, 0.983, 18.404], [4.547, 9.617, 15.979], [5.88, 0.66, 16.403], [5.408, 8.918, 14.048], [9.704, 9.646, 16.676], [4.934, 3.92, 9.917], [0.286, 7.328, 12.344], [7.005, 1.454, 11.09], [3.351, 4.718, 12.439], [2.28, 3.218, 15.027], [3.439, 9.702, 11.879], [3.663, 8.262, 13.165]]}, "run_times": ["melt and quench of 2 cells with the learned potential PET-MAD, 64 runs (153 atoms): 2,410 to 6,810 s each on 4 vCPUs (AMD EPYC, Intel Xeon).", "r²SCAN relaxation, 128 runs (153 atoms): 100 to 807 s each on 16 vCPUs (AMD EPYC, Intel Xeon).", "HSE06 single point, 4 runs (153 atoms): 536 to 932 s each on 16 vCPUs (AMD EPYC, Intel Xeon)."]}